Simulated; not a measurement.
{"conductor": "Al (fcc)", "grain_boundary": "asymmetric 40.5° boundary (5 -14 3)/(-5 -13 6) (Σ23)", "series": ["Asymmetric high-angle grain boundaries in Al (fcc)", "The asymmetric 40.5° boundary (5 -14 3)/(-5 -13 6) (Σ23) in cubic conductors"], "method_of_the_energies": "Plane-wave PAW DFT in our DFT code, at 0 K, without vibrations or spin–orbit coupling. The periodic cell has 236 atoms, and two boundaries about 16 Å apart, which an inversion makes alike. r²SCAN relaxed its atoms (to 0.015 eV/Å, on a coarser mesh, and without the program's test for saddles) and its third vector. The energies are single points on a mesh of 204 k-points in the whole zone, in 3 layers along the normal, with a Gaussian smearing of 0.15 eV extrapolated to none, and with the search for lower electronic states on. Those in PBEsol and RPBE are on r²SCAN's structures, scaled evenly to each method's own bulk volume. The plane waves fade out smoothly around 450 eV in r²SCAN, 450 eV in PBEsol and 450 eV in RPBE. The boundary's energy is the excess over the perfect crystal, on the same k-points in the plane, so that much of their error cancels.", "method_of_the_resistance": "Landauer transmission at zero bias between two semi-infinite perfect crystals, from plane-wave PAW DFT in our DFT code, in r²SCAN, PBEsol and LAK (the meta-GGA of Lebeda, Aschebrock and Kümmel), all on one structure. The junction's potential comes from a slab of 346 atoms, with about 15 Å or more of each crystal, k-points that span 38 Å or more, a Gaussian smearing of 0.1 eV and no search for lower electronic states. Each crystal's potential comes from a bulk run of its own. The plane waves fade out smoothly around 300 eV in r²SCAN, 300 eV in PBEsol and 570 eV in LAK. The conductance per area, G, is averaged over the electrons' energies at 300 K, with the atoms at rest, and is summed over 52 inequivalent k-points in r²SCAN, on a fixed mesh of 10×10. With G₁ and G₂ the perfect crystals' ballistic conductances, the specific resistance is 1/G − (1/G₁ + 1/G₂)/2, a formula that takes the arriving electrons' directions to be randomised. 1 fΩ m² is 10⁻¹⁵ Ω m². The junction is one boundary of the periodic cell, cut midway to the next on each side, and not relaxed again. The program's second, refined self-consistent run was left out.", "structure_found_by": "Learned potentials only proposed the structures. 2 independent searches, and one more from their best, made 1,697 trials on the learned NEP89 and PET-MAD-XS, many with annealing, that varied the grains' slide and the boundary's number of atoms. The learned PET-MAD ranked the best. r²SCAN relaxed 5 candidates, and this is the lowest that ended soundly, as the relaxation's mesh ranked them. No larger repeat was tried, and the search kept the boundary to a layer about 10 Å thick.", "tests": "These tests began from our usual meshes, which have a single layer of k-points along the normal. We tested one randomly drawn high-angle boundary in each of nine conductors, in r²SCAN. Grains about 1.7 times as thick changed the energy by at most 3%. Outside MoSi2, they changed the resistance by 4% in Cu and by under 2% in the rest. In six, 18 Å of each crystal in place of 11, and a finer sum over k-points, each changed the resistance by under 1%. MoSi2's changed by 7% with a longer slab and by 2% with a finer sum. Searches twice as long, from other seeds, changed the energy by at most 1.9% for eight boundaries in elemental metals and eight in compounds, but two of their resistances by 5 and 9%. For one boundary each in CoAl, RhAl, IrAl, NiSi and NiSi2, 22 Å of each crystal in place of 15 changed the resistance by at most 0.4%, though a crystal's potential had strayed by up to 0.5 eV. On 15 ordered grain boundaries in 11 conductors, 25 Å of each crystal in the slab changed the resistance by at most 0.5%. As a second code, SIESTA with TBtrans repeated 21 of our smaller general boundaries and faults in PBEsol, on the same structures and by the same formula. Of those, 9 had guests, and all were drawn at random. Our DFT code's whole resistance differed from SIESTA's by a median 0.9%, and by at most 19%.", "lab_check": "This method missed its lab check. As a share of what measured polycrystals show for each boundary crossed, which is itself uncertain by up to twofold, the median resistance of three to five clean general boundaries was about 110% in Al, 30% in Cu and 30% in Ni. Against less certain measurements it was about 110% in Ag, 50% in Au and 90% in Mo. In Zn the search gave too few boundaries to compare. Earlier studies by this method missed too, as real boundaries in bulk metals resisted more than the calculated ones. These energies haven't been compared with measurements.", "geometry": {"chosen": "At random, from the boundaries with unlike planes on the two sides that fit a small periodic cell, are turned by over 15° and lie over 10° from a symmetric one, leaving out those near Σ3 to Σ11. It stands for a general boundary, but isn't a draw from a real film's.", "lower grain": {"plane": "(5 -14 3)", "along_x": "[-5 -2 -1]"}, "upper grain": {"plane": "(-5 -13 6)", "along_x": "[-5 1 -2]"}, "disorientation_deg": 40.5, "that_smallest_equivalent_rotation's_axis_from_the_boundary's_normal_deg": 90, "sigma": 23, "largest_strain_of_either_grain_in_the_plane_percent": 0.0, "r²SCAN_lattice_constants_A": [3.995, 3.995, 3.995]}, "energy_J_m2": {"r²SCAN": 0.71, "PBEsol": 0.61, "RPBE": 0.54}, "resistance": {"r²SCAN": {"specific_resistance_fOhm_m2": 0.407, "conductance_per_fOhm_m2": 0.9049, "perfect_crystal's_ballistic_conductance_per_fOhm_m2": {"lower grain": 1.44, "upper grain": 1.42}, "percent_of_channels_reflected": {"lower grain": 37.3, "upper grain": 36.4}, "percent_that_must_reflect_for_want_of_a_channel_at_the_same_wavevector_of_this_cell": {"lower grain": 4.0, "upper grain": 3.0}, "change_in_the_resistance_on_every_other_k_point_percent": 2.3}, "PBEsol": {"specific_resistance_fOhm_m2": 0.355, "conductance_per_fOhm_m2": 0.9849, "perfect_crystal's_ballistic_conductance_per_fOhm_m2": {"lower grain": 1.52, "upper grain": 1.51}, "percent_of_channels_reflected": {"lower grain": 35.3, "upper grain": 34.7}, "percent_that_must_reflect_for_want_of_a_channel_at_the_same_wavevector_of_this_cell": {"lower grain": 4.0, "upper grain": 3.0}, "change_in_the_resistance_on_every_other_k_point_percent": 2.8}, "LAK": {"specific_resistance_fOhm_m2": 0.419, "conductance_per_fOhm_m2": 0.8836, "perfect_crystal's_ballistic_conductance_per_fOhm_m2": {"lower grain": 1.42, "upper grain": 1.39}, "percent_of_channels_reflected": {"lower grain": 37.6, "upper grain": 36.4}, "percent_that_must_reflect_for_want_of_a_channel_at_the_same_wavevector_of_this_cell": {"lower grain": 5.0, "upper grain": 3.0}, "change_in_the_resistance_on_every_other_k_point_percent": 2.0}}, "its_range_across_methods_as_percent_of_their_mean": 16.1, "resistivity_that_one_such_boundary_across_a_line_every_10_nm_would_add_uOhm_cm": {"r²SCAN": 4.07, "PBEsol": 3.55, "LAK": 4.19}, "resistance_over_that_of_a_wall_that_scatters_every_electron_at_random": {"r²SCAN": 0.58, "PBEsol": 0.54, "LAK": 0.59}, "copper_by_the_same_methods": {"of": "the same boundary", "specific_resistance_fOhm_m2": {"r²SCAN": 0.198, "PBEsol": 0.197, "LAK": 0.201}, "this_one's_over_that": {"r²SCAN": 2.1, "PBEsol": 1.8, "LAK": 2.1}}, "the_boundary": {"about": "In r²SCAN, against the perfect crystal with as many atoms. An atom is disturbed if its dozen or so nearest neighbours lie, as a root mean square, over 0.28 Å from their places on either side.", "repeat's_area_A2": 121.0, "excess_volume_A3_per_A2": 0.46, "disturbed_atoms_per_nm2": 32.2, "thickness_of_their_layer_A": 6.1, "change_in_pairs_within_3.41_A_per_nm2": {"Al–Al": -19.0}, "shortest_distances_A": {"Al–Al": {"here": 2.54, "in_the_bulk": 2.82}}, "roomiest_hole's_distance_to_its_atoms_A": {"here": 2.31, "in_the_bulk": 2.0}}, "structure": {"repeat_in_the_plane_A": [[10.9398, 0.0, 0.0], [-3.6466, 11.0607, 0.0]], "lower_crystal": {"fills_the_heights_below_A": 0.0, "vectors_A": [[10.9398, 0.0, 0.0], [-3.6466, 11.0607, 0.0], [4.7406, 1.2022, 0.1317]], "atoms_A": [["Al", 4.923, 10.46, -0.066]]}, "atoms_between_A": [["Al", 2.367, 0.602, 0.071], ["Al", 7.108, 1.804, 0.197], ["Al", 0.904, 3.005, 0.344], ["Al", 5.646, 4.21, 0.473], ["Al", -0.552, 5.405, 0.594], ["Al", 4.196, 6.613, 0.722], ["Al", -2.004, 7.811, 0.849], ["Al", 2.731, 9.021, 0.982], ["Al", 7.478, 10.225, 1.122], ["Al", 4.917, 0.364, 1.262], ["Al", 9.657, 1.567, 1.387], ["Al", 3.46, 2.766, 1.529], ["Al", 8.191, 3.963, 1.661], ["Al", 1.999, 5.163, 1.776], ["Al", 6.745, 6.365, 1.909], ["Al", 0.549, 7.566, 2.02], ["Al", 5.292, 8.778, 2.155], ["Al", -0.915, 9.988, 2.312], ["Al", 7.466, 0.127, 2.427], ["Al", 1.271, 1.336, 2.594], ["Al", 6.001, 2.533, 2.721], ["Al", -0.192, 3.715, 2.86], ["Al", 4.538, 4.939, 2.982], ["Al", -1.65, 6.107, 3.098], ["Al", 3.098, 7.326, 3.209], ["Al", 7.851, 8.536, 3.335], ["Al", 1.626, 9.738, 3.502], ["Al", 6.388, 10.959, 3.619], ["Al", 3.828, 1.088, 3.787], ["Al", 8.544, 2.288, 3.905], ["Al", 2.365, 3.489, 4.043], ["Al", 7.09, 4.678, 4.194], ["Al", 0.896, 5.878, 4.275], ["Al", 5.659, 7.085, 4.397], ["Al", -0.533, 8.262, 4.49], ["Al", 4.195, 9.51, 4.617], ["Al", -1.994, 10.745, 4.832], ["Al", 6.376, 0.828, 4.94], ["Al", 0.179, 2.041, 5.16], ["Al", 4.911, 3.305, 5.231], ["Al", -1.302, 4.384, 5.377], ["Al", 3.468, 5.663, 5.531], ["Al", 8.174, 6.821, 5.582], ["Al", 1.994, 8.005, 5.681], ["Al", 6.774, 9.265, 5.787], ["Al", 0.516, 10.476, 6.078], ["Al", 8.907, 0.636, 6.109], ["Al", 2.739, 1.882, 6.328], ["Al", 1.324, 4.3, 6.51], ["Al", 7.421, 3.023, 6.517], ["Al", 5.965, 5.468, 6.782], ["Al", 4.563, 7.854, 6.812], ["Al", -0.226, 6.451, 6.828], ["Al", -1.652, 8.909, 6.845], ["Al", 3.054, 10.101, 7.137], ["Al", 5.236, 1.647, 7.337], ["Al", 0.739, 0.352, 7.49], ["Al", 9.863, 2.645, 7.725], ["Al", 8.473, 5.236, 7.817], ["Al", 3.924, 4.136, 8.063], ["Al", 5.747, 10.005, 8.108], ["Al", 0.878, 8.4, 8.116], ["Al", 7.179, 7.65, 8.284], ["Al", 1.474, 2.845, 8.657], ["Al", 7.574, 0.966, 8.775], ["Al", 1.915, 5.847, 9.097], ["Al", 1.252, 10.762, 9.134], ["Al", 4.52, 6.926, 9.29], ["Al", -1.406, 9.513, 9.298], ["Al", -0.501, 4.629, 9.56], ["Al", 7.814, 3.443, 9.728], ["Al", 5.227, 2.297, 9.92], ["Al", 2.676, 0.99, 10.092], ["Al", -3.597, 10.912, 10.165], ["Al", 2.342, 8.435, 10.394], ["Al", 4.785, 9.65, 10.442], ["Al", -0.232, 7.264, 10.472], ["Al", 8.143, 6.125, 10.485], ["Al", 5.61, 4.866, 10.699], ["Al", 3.023, 3.71, 10.823], ["Al", 0.449, 2.439, 11.118], ["Al", 8.874, 1.289, 11.215], ["Al", 6.338, 0.088, 11.377], ["Al", 0.151, 9.903, 11.552], ["Al", -2.479, 8.693, 11.597], ["Al", 5.973, 7.489, 11.647], ["Al", 3.398, 6.293, 11.799], ["Al", 0.883, 5.122, 11.928], ["Al", 9.242, 3.944, 12.067], ["Al", 6.695, 2.719, 12.267], ["Al", 4.125, 1.527, 12.398], ["Al", 1.571, 0.284, 12.549], ["Al", 6.313, 10.144, 12.676], ["Al", 3.742, 8.932, 12.841], ["Al", 1.209, 7.733, 12.888], ["Al", -1.34, 6.551, 12.995], ["Al", 7.055, 5.361, 13.11], ["Al", 4.499, 4.158, 13.251], ["Al", 1.948, 2.952, 13.404], ["Al", 10.319, 1.747, 13.589], ["Al", 7.785, 0.543, 13.726], ["Al", 1.58, 10.401, 13.867], ["Al", -0.986, 9.181, 13.977], ["Al", 7.402, 7.984, 14.096], ["Al", 4.866, 6.785, 14.191], ["Al", 2.312, 5.589, 14.331], ["Al", -0.239, 4.395, 14.451], ["Al", 8.146, 3.199, 14.609], ["Al", 5.59, 1.988, 14.752], ["Al", 3.031, 0.778, 14.892], ["Al", -3.17, 10.631, 15.042], ["Al", 5.22, 9.425, 15.173], ["Al", 2.657, 8.219, 15.298], ["Al", 0.114, 7.03, 15.4], ["Al", 8.508, 5.83, 15.522], ["Al", 5.957, 4.637, 15.645], ["Al", 3.403, 3.428, 15.777], ["Al", 0.853, 2.226, 15.923]], "upper_crystal": {"fills_the_heights_above_A": 16.003, "vectors_A": [[10.9398, 0.0, 0.0], [-3.6466, 11.0607, 0.0], [-2.5526, -1.2022, 0.1317]], "atoms_A": [["Al", 0.846, 2.219, 15.938]]}}, "run_times": ["r²SCAN relaxation of the bulk, in our DFT code (1 atoms): 5 s on 16 vCPUs (AMD EPYC).", "search for the boundary's low forms, on the learned potentials NEP89, PET-MAD-XS and PET-MAD, 3 runs: 1,966 to 2,064 s each on 32 vCPUs (AMD EPYC, Intel Xeon).", "r²SCAN relaxation of a form of the boundary, in our DFT code, 5 runs (232 to 236 atoms): 320 to 819 s each on 32 vCPUs (Intel Xeon).", "r²SCAN single points of the grains' perfect crystals, in our DFT code (1 atoms): 71 s on 16 vCPUs (Intel Xeon).", "r²SCAN single point of the bicrystal, in our DFT code (236 atoms): 80 s on one H100.", "r²SCAN single points of the grains' perfect crystals, in our DFT code (1 atoms): 22 s on one H100.", "PBEsol relaxation of the bulk, in our DFT code (1 atoms): 5 s on 16 vCPUs (AMD EPYC).", "PBEsol single point of the bicrystal, in our DFT code (236 atoms): 55 s on one H100.", "PBEsol single points of the grains' perfect crystals, in our DFT code (1 atoms): 13 s on one H100.", "RPBE relaxation of the bulk, in our DFT code (1 atoms): 6 s on 16 vCPUs (AMD EPYC).", "RPBE single point of the bicrystal, in our DFT code (236 atoms): 62 s on one H100.", "RPBE single points of the grains' perfect crystals, in our DFT code (1 atoms): 13 s on one H100.", "r²SCAN transmission in our DFT code (346 atoms): 95 s on one H100.", "PBEsol transmission in our DFT code (346 atoms): 83 s on one H100.", "LAK transmission in our DFT code (346 atoms): 193 s on one H100."]}